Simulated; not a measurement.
{"formula": "K2ReF6", "space_group": "P-3m1", "property": "refractive index and optical absorption", "method": {"name": "r²SCAN by independent particles, moved to HSE06's gap, without excitons, local fields, phonons or spin–orbit coupling", "program": "our DFT code", "known_error": "We have no test on magnets, and in our tests on 54 other crystals with direct gaps over 1.2 eV, it missed the refractive index measured below the gap by 3% on average."}, "notes": ["In a magnet one shift for all transitions is crude, and those within an ion's own shell, which colour many such crystals, are missing. If p, d or f levels of Re form a band edge, spin–orbit coupling mixes them, which can brighten a weak or forbidden transition, though not one that parity forbids.", "Spin–orbit coupling, which is left out, may change the gap and this spectrum.", "The onsets share the error of HSE06's gap. In our one test on a magnet of a 4d or 5d metal HSE06's gap was about 2 eV wider than the measured one, and in 44 magnetic insulators of 3d metals it missed by 0.7 eV on average.", "The remaining notes are on the crystal's structure and ground state.", "With spin–orbit coupling a gap in r²SCAN is usually too narrow, so it needn't be nearer the real one than the gap without.", "The magnetic orders were compared without spin–orbit coupling, which is strong on Re, and can change which is lowest.", "r²SCAN can choose the wrong magnetic order, or give one to a crystal that really has none."], "caution": "Some of these results are doubtful; see the notes after them.", "values": {"refractive_index_at_long_wavelengths": 1.52, "electronic_permittivity": 2.33, "refractive_index_at_589_nm": 1.54, "refractive_index_at_589_nm_by_polarisation": {"across c": 1.54, "along c": 1.52}, "birefringence_at_long_wavelengths": 0.026, "birefringence_at_589_nm": 0.028, "abbe_number": 70, "onset_of_direct_absorption_at_1_per_μm_eV": 4.19, "onset_above_band_gap_eV": 0.09, "onset_of_direct_absorption_at_10_per_μm_eV": 8.1, "direct_absorption_at_589_nm_per_μm": 0, "efficiency_of_an_ideal_solar_cell_0.5_μm_thick_by_direct_absorption_percent": 0.0}, "structure": {"cell": {"a": 5.851, "c": 4.523}, "sites": [["K", "2d", "1/3", "2/3", 0.2909], ["Re", "1a", 0, 0, 0], ["F", "6i", 0.164, 0.836, 0.7699]], "relaxed_in": "r²SCAN", "starting_structure": "a measured one from the Crystallography Open Database"}, "ground_state": {"method": "r²SCAN", "program": "our DFT code", "energy_above_hull_meV_per_atom": 0, "magnetic_order": "antiferromagnetic"}, "notes_on_the_results": {"notes": ["Every transition is moved up by 1.47 eV, which makes the least direct gap 4.15 eV, as in HSE06. The band gap in HSE06 is 4.10 eV, and without phonons nothing is absorbed between the two.", "The transition across r²SCAN's least direct gap is forbidden or nearly so: its Kane energy 2|p|²/m is under 0.01 eV. No transition at that point up to 3.0 eV higher has a mean Kane energy of 1 eV.", "The polarisations' onsets lie close together: their spread, from where one reaches 1 per μm to where all do, is 0.06 eV.", "Up to 11 eV, the mean ε₂, smoothed, has peaks of 2.4 at 8.5 eV and 0.36 at 9.5 eV.", "The order of its spins splits polarisations that the given structure makes alike, so the spread of the onsets is unsure, and the birefringence may owe something to that order.", "The remaining notes are on the crystal's structure and ground state.", "Only estimates put some other structures of this formula higher, so one may still be lower. They rest partly on stored DFT results in our DFT code's r²SCAN+rVV10 and VASP's r²SCAN, shifted by a fit to the scale of our DFT code's r²SCAN, and partly on a structure that a learned potential relaxed, and DFT didn't.", "Without a U, the gap in r²SCAN of a compound with moments on an open d shell can be several times too narrow."]}, "run_times": {"this_property": ["Our DFT code, HSE06 single point with band energies (18 atoms, 30 k-points, bands at 5 k-points, spin-polarised): 48 s on 16 vCPUs (Intel Xeon).", "Our DFT code, r²SCAN single point with independent-particle optics, 2 runs (18 atoms, 192 k-points, spin-polarised): 22 s (1 k-point for the optics, 40 empty bands) and 10 min (67 empty bands) on 16 vCPUs (AMD EPYC).", "Together these used 3.0 vCPU-hours."]}}